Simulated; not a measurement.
{"formula": "InGaAs2", "space_group": "I-42d", "property": "point defect", "of": {"defect": "interstitial H"}, "method": {"name": "HSE06 supercell at one k-point, with the atoms held where r²SCAN+rVV10 left them after a search in PBEsol, and corrected for its size", "program": "VASP 6.6.1, with our DFT code for the band gap and the permittivities, and pydefect 0.10.1 for the correction", "known_error": "Hydrogen's levels were 0.09 eV from measured ones on average in eight semiconductors."}, "notes": ["Only its likeliest places were calculated, so a lower one may have been missed. Only the nearest neighbours are listed, so longer bonds may be left out.", "A shallow level's depth isn't the hybrid's own, since the model takes its mass and permittivity from the study in r²SCAN."], "caution": "Some of these results are doubtful; see the notes after them.", "structure": {"cell": {"a": 5.875, "c": 11.654}, "sites": [["In", "4a", 0, 0, 0], ["Ga", "4b", 0, 0, 0.5], ["As", "8d", 0.2757, 0.25, 0.125]], "relaxed_in": "r²SCAN+rVV10", "starting_structure": "a calculated one from the Alexandria database"}, "values": {"host_band_gap_eV": 0.86, "stable_charges": [1, 0], "transition_levels": [{"charges": "+1/0", "above_valence_band_eV": 0.86, "below_conduction_band_eV": 0.0, "kind": "shallow donor"}]}, "ground_state": {"method": "r²SCAN+rVV10", "program": "our DFT code", "energy_above_hull_meV_per_atom": 8, "magnetic_order": "none"}, "notes_on_the_results": {"notes": ["Charges from +1 to −1 were calculated, in a supercell of 48 atoms whose images lie 11.0 Å apart. There, at one mean-value k-point, away from Γ, VASP relaxed ten defect structures with PBEsol, and then, with r²SCAN+rVV10, the best at each charge that the defect held. A relaxation stops, often at its first step in the second functional, once it is predicted to gain under 4 meV more in the first or 8 meV in the second, and that gain is counted. One that runs out of steps may have up to 50 meV left. The size correction (after Kumagai and Oba) uses a static permittivity of 13.8 to 13.9 by axis, from our DFT code's perturbation theory with r²SCAN. That functional gives this crystal a direct gap of only 0.53 eV, so the permittivity is a rough one, from a coarse k-mesh that avoids the points of high symmetry.", "VASP then ran HSE06 on three of the defect's structures and on the perfect cell, with the atoms held. Those are the states that were stable in r²SCAN or might become so, and the hybrid hasn't tested any other charge. The valence-band top is the perfect cell's highest level, moved by r²SCAN's step from its k-point to the true top, and the gap of 0.9 eV is HSE06's by our DFT code.", "As the Fermi level rises through the gap, the defect's charge goes from +1 to 0. (+1/0) is shallow: no deeper state of its electron was found, and a hydrogen-like model with a calculated band mass of 0.058 free-electron masses binds it by under 0.01 eV. No negative state was found to be stable in the gap (though the crossing (+1/−1) lies only 0.10 eV inside the conduction band).", "Counting from the valence-band top, the study from r²SCAN+rVV10's energies, in the same gap, has (+1/−1) at 0.80 eV.", "At a charge of +1, it has 1 As at 1.54 Å.", "The remaining notes are on the crystal's structure and ground state.", "Only estimates put some other structures of this formula higher, so one may still be lower. They rest partly on a stored DFT result in our DFT code's r²SCAN, shifted by a fit to the scale of our DFT code's r²SCAN+rVV10, and partly on a structure that a learned potential relaxed, and DFT didn't.", "At its size, the gap in r²SCAN+rVV10 is typically 20 to 40% too narrow, by our tests, and can be under half the real one."]}, "run_times": {"this_property": ["Our DFT code, r²SCAN single point, 2 runs (8 atoms): 7 s (75 k-points) and 13 s (200 k-points) on 4 vCPUs (AMD EPYC).", "Our DFT code, r²SCAN single point with band energies, 3 runs (8 atoms): from 10 s (5×5×5 k-mesh, bands at 4 k-points) to 21 s (147 k-points, bands at 70 k-points) on 4 vCPUs (AMD EPYC), summing to 42 s.", "Our DFT code, HSE06 single point (8 atoms, 75 k-points): 31 s on 16 vCPUs (AMD EPYC).", "Our DFT code, r²SCAN DFPT permittivity and Born charges with their ground state (8 atoms, 75 k-points): 9.6 min on 4 vCPUs (AMD EPYC).", "Our DFT code, r²SCAN DFPT Γ-point phonons with their ground state (8 atoms, 75 k-points): 8.4 min on 16 vCPUs (AMD EPYC).", "pydefect, finite-size charge corrections, 13 runs: 2 to 3 s each on 4 vCPUs (AMD EPYC), summing to 30 s.", "Its runs, timed or not, include those on the perfect crystal, and the semilocal search for the defect's structures."]}}